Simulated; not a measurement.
{"formula": "Fe2NbSi", "space_group": "Fm-3m", "property": "relaxed structure and formation energy", "method": {"name": "r²SCAN", "program": "dft", "known_error": "On magnetic metals in our tests, it missed measured formation enthalpies by 0.08 eV per atom and volumes by 2% on average. Its competing phases and elements may have used any of our builds. Put on one zero, their energies agreed within 0.13 meV per atom in nine of ten, but about one magnetic run in fifty ended in another state."}, "notes": ["A learned potential took the relaxation's first steps, and DFT finished it. No distortion of lower symmetry was looked for, except any that an order of spins or orbitals brings, so the crystal may be unstable against one.", "The hull is built from a list of measured and predicted phases of these elements, in the same method. Most of those were relaxed by a learned potential and then loosely by DFT, which in a few left the potential's cell as it was.", "In our tests the cohesive energies of 22 transition metals missed by 0.4 eV per atom on average, and a compound carries its elements' errors in proportion.", "The states at the Fermi level are averaged over about 0.1 eV.", "Our list of phases has no other structure of this formula, so none was compared.", "r²SCAN puts the magnetic metals Cr, Fe and Co too low in energy beside many of their compounds, so one that has been made can seem unstable, most of all where that element is among its competing phases. In our tests, the formation energies of CoSb, Co₂P, Zr₂Co, HfCo₂, FeGe, FeSi and Cr₃Si lay about 0.1 to 0.2 eV per atom above measured ones, but those of Pt's alloys with Cr or Fe (CrPt₃, FePt, FePt₃ and Fe₃Pt) lay about as far below.", "r²SCAN can give a metal moments that are too large, or that the real one lacks, and can choose the wrong order."], "caution": "Some of these results are doubtful; see the notes after them.", "structure": {"cell": {"a": 5.854}, "sites": [["Fe", "8c", 0.25, 0.25, 0.25], ["Nb", "4a", 0, 0, 0], ["Si", "4b", 0.5, 0.5, 0.5]], "relaxed_in": "r²SCAN", "before_relaxation": {"source": "a calculated one from the Open Quantum Materials Database", "space_group": "Fm-3m", "cell": {"a": 5.837}, "sites": [["Fe", "8c", 0.25, 0.25, 0.25], ["Nb", "4a", 0, 0, 0], ["Si", "4b", 0.5, 0.5, 0.5]]}}, "values": {"formation_energy_eV_per_atom": -0.263, "energy_above_hull_meV_per_atom": 161, "cohesive_energy_eV_per_atom": 5.37, "band_gap_eV": 0.0, "states_at_fermi_level_per_eV_per_atom": 0.3, "unenhanced_sommerfeld_coefficient_mJ_per_K2_per_mol_of_atoms": 0.7, "density_g_per_cm3": 7.71, "volume_Å3_per_atom": 12.54, "magnetic_order": "antiferromagnetic", "kind_of_order_is_decided_in_this_method": true, "net_moment_μB_per_formula_unit": 0.0, "dimensions_of_bonding": 3, "is_polar": false, "nearest_neighbours_Å": {"Fe–Nb": 2.53, "Fe–Si": 2.53}, "neighbours": {"Fe": "4 Si at 2.53 Å, 4 Nb at 2.53 Å and 6 Fe at 2.93 Å", "Nb": "8 Fe at 2.53 Å and 6 Si at 2.93 Å", "Si": "8 Fe at 2.53 Å and 6 Nb at 2.93 Å"}, "lowest_mixture_of_other_formulas": [{"formula": "NbFeSi", "space_group": "Pnma", "share_of_atoms": 0.75, "formation_energy_eV_per_atom": -0.565, "structure_is_from": "the Materials Project"}, {"formula": "Fe", "share_of_atoms": 0.25}], "energy_above_that_mixture_meV_per_atom": 161}, "notes_on_the_results": {"notes": ["The formation energy is relative to ferromagnetic bcc Fe, bcc Nb and diamond Si.", "The relaxed crystal is itself among the listed phases, one built by analogy with a form of Fe₂VSi.", "In its magnetic order, a distortion strains the crystal by up to 2.4%, which is averaged out in the structure that is given.", "Its electrons could fill whole bands, but these overlap the next by at least 1.70 eV."]}, "run_times": {"relaxation_and_ground_state": ["The learned potential PET-OMat, first guess at the structure, which DFT may not use (4 atoms): 8 s on 4 vCPUs (AMD EPYC).", "r²SCAN single point, 16 runs: from 5 s (4 atoms, 9×9×9 k-mesh, light settings) to 30 s (8 atoms, 864 k-points, spin-polarised) on 4 vCPUs (Intel Xeon), summing to 3.1 min.", "r²SCAN relaxation, 2 runs (4 atoms, 9×9×9 k-mesh, spin-polarised): 6 s (4 steps) and 9 s (5 steps) on 4 vCPUs (Intel Xeon).", "r²SCAN relaxation, 5 runs (spin-polarised): from 7 s (4 atoms, 16×16×16 k-mesh, 4 steps) to 20 s (8 atoms, 392 k-points, 9 steps) on 16 vCPUs (Intel Xeon), summing to 56 s.", "r²SCAN single point (4 atoms, 8×8×8 k-mesh, spin-polarised, light settings): 8 s on 4 vCPUs (Intel Xeon).", "r²SCAN single point with band energies (8 atoms, 864 k-points, bands at 207 k-points, spin-polarised): 18 s on 16 vCPUs (Intel Xeon).", "Together these used 34 vCPU-minutes."]}}